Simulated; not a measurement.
{"film": "amorphous Ga–Zn oxide (Ga:Zn = 1:2)", "defect": "an oxygen vacancy", "method": "Plane-wave PAW DFT in VASP 6.6.1, with the potentials In_d, Ga_d_GW, Zn, O and H, at 450 eV, in a periodic amorphous cell of about 72 metal atoms, made self-consistent at the one k-point (¼, ¼, ¼). Each run begins with a rough one in PBEsol, which in a charged cell gives a BRMIX warning, as it starts from neutral atoms. Every run is a single point at a structure that r²SCAN relaxed in our DFT code, in a cell that a learned potential had quenched. A defect's structure is a minimum from a search about one site. It needn't be the lowest there, nor its charge the stable one. The cell has one defect for about 100 O, and a uniform background cancels any charge. Its O are matched to the perfect film's by the least movement, which also names any vacant site, and a distance from the defect is from the nearest of that site and its H. r²SCAN and LAK are meta-GGAs, and HSE06 is a screened hybrid. A hyperfine coupling, as ESR or ENDOR sees it, is between the cell's one unpaired electron and a nucleus, with the atoms at rest, scalar relativity and no spin–orbit coupling. It has an isotropic (Fermi contact) part and a dipolar one, and its principal values include both. The core's polarisation is included for O, and left out for the metals. The nuclear g-factors are 5.586 for ¹H, −0.758 for ¹⁷O, 1.231 for ¹¹⁵In, 1.344 for ⁶⁹Ga and 0.350 for ⁶⁷Zn, from PySCF's table. An atom's spin is that within its own sphere, so the atoms' spins add up to less than one, and H's small sphere holds only about 37% of a neutral H atom's. The spread is the share of the atoms over which the spin lies, by the participation ratio of their spins' sizes. The pattern's standard deviation is that in field of all the ESR lines together, resolved splittings included, from the couplings of all the cell's In, Ga and H, taken as those isotopes, over all directions, at a g of 2 and in a much greater field. It isn't one line's width, and where one nucleus gives most of it, ESR may see separate lines. In, Ga and Zn count as bonded to O within 2.65, 2.35 and 2.5 Å, and to H within 2.45, 2.2 and 2.25, and H to O within 1.3.", "film's_making": "The film is modelled by 7 cubic, periodic and stoichiometric cells of 156 atoms, with no surface and no hydrogen of their own. A learned potential cooled each from a melt, at 30 K/ps from 1,900 to 700 K, at no pressure. Most compositions were cooled more slowly, but those like this one then tend to crystallise. 1 more of this film's cells was dropped for beginning to crystallise. r²SCAN relaxed the cells to zero pressure, though a cube keeps a shear stress of about 1 GPa, and aged them: it put a vacancy (neutral, and +2) or a proton at each O, or a hydride beside each metal atom, relaxed, undid that and relaxed again, and kept any form that was over 0.04 eV lower with no O–O or metal–metal bond. A wider search can still find lower ones. A sputtered or ALD film isn't made so, and its structure may differ.", "known_errors": "Such a form is almost never the stable one, and many sites have none. Of about 2,100, 99% lay over the mean of the two neighbouring charges in HSE06, and a neutral H atom by 1.7 to 3.2 eV. In eight small radicals in r²SCAN, each element's largest principal values were on average within 3% of those of PySCF with all electrons. In another, whose spin lies in a p orbital of O, r²SCAN's isotropic part there was 50% too large, and HSE06's 4%. At a Zn with spin in its d shell, the core's term that is left out can exceed the isotropic coupling. In six defects' cells in r²SCAN, four k-points moved the largest isotropic coupling by at most 3%, though in three the gap closed, so a larger cell, which wasn't tried, might not hold the electron so. LAK's and HSE06's values are at r²SCAN's structure, and would differ at their own. No second code has repeated a film.", "lab_check": "Against the largest principal values at ten nuclei, of interstitial Zn in ZnSe, H in CaF₂, muonium in MgO and the radicals ZnH, GaO and InO, HSE06's median miss was 5%, with eight within 30%, which passes our bars of 15% and three quarters. r²SCAN's was 5%, and LAK's 6%. But the only Ga and In among them, in GaO and InO, were 46 and 68% too small in HSE06, 30 and 44% in r²SCAN, and 10 and 12% in LAK. We found no measured coupling of a vacancy, or in a film.", "series": "Hyperfine couplings: oxygen vacancies in amorphous Ga–Zn oxide (Ga:Zn = 1:2)", "cell": {"name": "cell 3, site 124", "atoms_with_no_defect": "Ga24 Zn48 O84", "side_Å": 12.61, "film's_density_g/cm³": 5.14}, "charge": "+1", "metals_about_the_vacant_site_in_the_perfect_film": "GaZn3", "atoms_within_4_Å_of_the_defect_or_described_below,_by_their_numbers_in_this_cell,_xyz_in_Å": "the vacant site: 0.00 0.00 0.00; Ga 17: -0.25 -0.89 -1.32; O 111: 1.44 -0.16 -1.48; O 124: 0.61 1.75 1.01; Zn 34: -1.99 -0.15 1.05; Zn 43: 2.14 1.06 -0.04; Zn 24: 0.31 0.54 2.42; O 74: 0.22 -2.72 -0.98; O 149: -1.09 -0.88 2.54; O 137: -1.15 -0.68 -2.92; O 97: -0.10 1.93 -2.75; O 76: -2.43 1.74 1.59; Ga 14: 1.35 0.89 -3.05; O 90: -2.78 1.42 -1.62; O 122: 2.66 -2.33 0.67; Ga 11: 0.77 3.50 0.42; Zn 52: -2.41 2.71 -0.18; O 110: -3.65 -0.86 0.43; Ga 21: 2.02 -3.09 -0.83; O 93: 2.34 3.05 -0.53; O 128: 3.86 0.36 0.41; O 133: 1.74 0.02 3.58; Zn 38: -0.79 -0.39 -5.02; Zn 44: -5.44 -0.40 1.23", "electrons": "one more than O²⁻, OH⁻, H⁻ and H₂ need", "spin's_spread": {"r²SCAN": 0.042, "LAK": 0.043, "HSE06": 0.036}, "atom_with_the_most_spin_in_its_sphere": {"r²SCAN": "Ga 17", "LAK": "Ga 17", "HSE06": "Ga 17"}, "nuclei,_which_are_any_H_and_the_atoms_with_the_most_spin_or_contact_density": [{"nucleus": "⁶⁹Ga of atom 17", "neighbours": "O at 1.84, 1.85 and 1.91 Å; nearest metal Ga at 2.96 Å", "from_the_defect_Å": 1.61, "in_the_perfect_film": "O at 1.82, 1.87, 1.89 and 1.89 Å; nearest metal Zn at 2.89 Å", "moved_from_there_Å": 0.43, "spin_in_s,_p_and_d": {"r²SCAN": "0.095 0.107 0.007", "LAK": "0.097 0.104 0.006", "HSE06": "0.100 0.111 0.010"}, "isotropic_coupling_MHz": {"r²SCAN": 1825, "LAK": 1891, "HSE06": 1882}, "principal_values_MHz": {"r²SCAN": [1754, 1756, 1965], "LAK": [1816, 1818, 2039], "HSE06": [1808, 1810, 2028]}}, {"nucleus": "⁶⁷Zn of atom 34", "neighbours": "O at 1.89, 1.91 and 2.01 Å; nearest metal Zn at 2.76 Å", "from_the_defect_Å": 2.25, "in_the_perfect_film": "O at 1.91, 1.93, 1.97 and 2.20 Å; nearest metal Zn at 2.62 Å", "moved_from_there_Å": 0.11, "spin_in_s,_p_and_d": {"r²SCAN": "0.021 0.035 0.016", "LAK": "0.019 0.035 0.017", "HSE06": "0.023 0.036 0.013"}, "isotropic_coupling_MHz": {"r²SCAN": 91, "LAK": 80, "HSE06": 95}, "principal_values_MHz": {"r²SCAN": [81, 85, 106], "LAK": [70, 73, 97], "HSE06": [86, 89, 111]}}, {"nucleus": "¹⁷O of atom 137", "neighbours_(and_how_many_O_each_metal_has)": "Ga at 1.84 Å (3 O), Zn at 1.92 Å (4 O), Zn at 2.16 Å (4 O)", "from_the_defect_Å": 3.21, "in_the_perfect_film": "Ga at 1.82 Å (4 O), Zn at 1.93 Å (4 O), Zn at 2.10 Å (4 O)", "moved_from_there_Å": 0.27, "spin_in_s,_p_and_d": {"r²SCAN": "0.004 0.062 0.000", "LAK": "0.005 0.064 0.000", "HSE06": "0.005 0.059 0.000"}, "isotropic_coupling_MHz": {"r²SCAN": -37.4, "LAK": -39.7, "HSE06": -37.0}, "principal_values_MHz": {"r²SCAN": [-24.8, -25.1, -62.5], "LAK": [-27.4, -28.0, -63.9], "HSE06": [-24.8, -25.0, -61.2]}}, {"nucleus": "¹⁷O of atom 111", "neighbours_(and_how_many_O_each_metal_has)": "Ga at 1.85 Å (3 O), Ga at 1.88 Å (4 O), Zn at 2.01 Å (4 O)", "from_the_defect_Å": 2.07, "in_the_perfect_film": "Ga at 1.89 Å (4 O), Ga at 1.92 Å (4 O), Zn at 2.04 Å (4 O), Zn at 2.06 Å (4 O)", "moved_from_there_Å": 0.68, "spin_in_s,_p_and_d": {"r²SCAN": "0.003 0.044 0.000", "LAK": "0.003 0.047 0.000", "HSE06": "0.003 0.043 0.000"}, "isotropic_coupling_MHz": {"r²SCAN": -25.4, "LAK": -27.5, "HSE06": -24.5}, "principal_values_MHz": {"r²SCAN": [-16.2, -16.2, -43.7], "LAK": [-18.3, -18.5, -45.7], "HSE06": [-15.4, -15.7, -42.5]}}, {"nucleus": "⁶⁷Zn of atom 38", "neighbours": "O at 1.92, 1.93, 1.98 and 2.16 Å; nearest metal Ga at 2.86 Å", "from_the_defect_Å": 5.1, "in_the_perfect_film": "O at 1.93, 1.95, 1.96 and 2.10 Å; nearest metal Ga at 2.90 Å", "moved_from_there_Å": 0.11, "spin_in_s,_p_and_d": {"r²SCAN": "0.002 0.003 0.003", "LAK": "0.002 0.003 0.003", "HSE06": "0.002 0.002 0.002"}, "isotropic_coupling_MHz": {"r²SCAN": 9.9, "LAK": 9.1, "HSE06": 9.1}, "principal_values_MHz": {"r²SCAN": [8.8, 9.5, 11.4], "LAK": [8.0, 8.7, 10.7], "HSE06": [8.2, 8.6, 10.4]}}, {"nucleus": "⁶⁷Zn of atom 44", "neighbours": "O at 1.93, 1.93, 2.02 and 2.06 Å; nearest metal Ga at 2.85 Å", "from_the_defect_Å": 5.6, "in_the_perfect_film": "O at 1.92, 1.96, 2.04 and 2.08 Å; nearest metal Ga at 2.85 Å", "moved_from_there_Å": 0.05, "spin_in_s,_p_and_d": {"r²SCAN": "0.002 0.002 0.001", "LAK": "0.002 0.002 0.001", "HSE06": "0.002 0.002 0.001"}, "isotropic_coupling_MHz": {"r²SCAN": 8.7, "LAK": 8.0, "HSE06": 7.6}, "principal_values_MHz": {"r²SCAN": [8.1, 8.3, 9.7], "LAK": [7.4, 7.6, 9.0], "HSE06": [7.1, 7.2, 8.4]}}], "ESR_pattern's_standard_deviation_mT": {"whole": {"r²SCAN": 73.0, "LAK": 75.7, "HSE06": 75.3}, "without_the_nucleus_that_adds_most": {"r²SCAN": 1.4, "LAK": 1.2, "HSE06": 1.2}}, "run_times": ["r²SCAN single point with spin, and hyperfine couplings, in VASP (155 atoms): 856 s on 16 vCPUs (Intel Xeon).", "LAK single point with spin, and hyperfine couplings, in VASP (155 atoms): 1,593 s on 16 vCPUs (AMD EPYC).", "HSE06 single point with spin, and hyperfine couplings, in VASP (155 atoms): 2,736 s on 32 vCPUs (AMD EPYC)."]}